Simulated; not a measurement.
{"series": "Permittivity and gap: rutile TiO₂ with 2 Y for Ti and 1 M for Ti in 8 formula units, in the lowest arrangement found, stress-free", "what_changes": "M", "about": "These values are gathered from the members' own records, and the series may have further members that aren't given here. A pair of members is compared in the methods that have both. The methods disagree on it if two put it in opposite orders, each by more than any stated margin, and it's otherwise too close to tell if one is within that margin. Signs are counted likewise. A percentage is null where the mean size is within the margin. Agreement between methods doesn't show that they're right.", "quantities": [{"quantity": "1000 over the mean static permittivity", "methods_and_checks": ["DFT in VASP at 0 K, in small ordered cells, from structures that the learned potential PET-MAD proposed. Each functional has its own relaxations. A ferroelectric cell's permittivity is that of one frozen domain. So a dopant or strain that makes it more polar can lower it here, and yet raise it at room temperature, by bringing the Curie point nearer. No such permittivity has a check against measurements. Of the checks against measurements that bear on such cells, r²SCAN+rVV10 passed 1 and missed 3, as the members' records say. It missed the check of changes with doping and alloying. A doped cell is one arrangement in one shape of cell, either of which can decide the sign of a change. Undoped rutile TiO₂ is much too soft here. Its permittivity in r²SCAN+rVV10 is about 270 along a and 440 along c, against a measured 90 and 167 at room temperature, and 115 and 251 at 4 K (Samara and Peercy). So it probably turns polar too readily with strain or dopants. In PBEsol even the stress-free crystal distorts, by its vibration at (½, ½, ¼), which the real one doesn't."], "members": [{"member": "Mo", "note": "As the cell repeats, its added Mo and Y atoms form endless rows of sites under 4.7 Å apart. By formal charges, its ions' shifts give a polarisation in µC/cm² of 16 in r²SCAN+rVV10, 15.6 in PBEsol and 14.5 in the LDA. Its own record lists a doubt.", "r²SCAN+rVV10": 26.2, "PBEsol": 23.4, "LDA": 25.9}, {"member": "W", "note": "As the cell repeats, its added W and Y atoms form endless rows of sites under 4.7 Å apart. By formal charges, its ions' shifts give a polarisation in µC/cm² of 13.8 in r²SCAN+rVV10, 13.3 in PBEsol and 12 in the LDA. Its own record lists a doubt.", "r²SCAN+rVV10": 22.1, "PBEsol": 19.1, "LDA": 22.1}], "agreement": {"margin": 0.4, "all methods": {"on_each_member's_sign": {"agree": 2, "disagree": 0}, "on_each_pair's_order": {"agree": 1, "disagree": 0}}, "PBEsol against r²SCAN+rVV10": {"on_each_member's_sign": {"agree": 2, "disagree": 0}, "on_each_pair's_order": {"agree": 1, "disagree": 0}, "mean_difference": -2.9, "mean_absolute_difference_as_percent_of_the_mean_size": 12.0, "mean_absolute_difference_in_changes_between_members_as_percent_of_their_mean_size": 4.9}, "LDA against r²SCAN+rVV10": {"on_each_member's_sign": {"agree": 2, "disagree": 0}, "on_each_pair's_order": {"agree": 1, "disagree": 0}, "mean_difference": -0.15, "mean_absolute_difference_as_percent_of_the_mean_size": 0.6, "mean_absolute_difference_in_changes_between_members_as_percent_of_their_mean_size": 7.3}}}, {"quantity": "the permittivity between fields of ±1 MV/cm along the most polarisable axis", "methods_and_checks": ["DFT in VASP at 0 K, in small ordered cells, from structures that the learned potential PET-MAD proposed. Each functional has its own relaxations. Of the checks against measurements that bear on such cells, r²SCAN+rVV10 passed none and missed 1, as the members' records say. A doped cell is one arrangement in one shape of cell, either of which can decide the sign of a change."], "members": [{"member": "Mo", "note": "As the cell repeats, its added Mo and Y atoms form endless rows of sites under 4.7 Å apart. Its own record lists a doubt.", "r²SCAN+rVV10": 40.3, "PBEsol": 45.3, "LDA": 38.1}, {"member": "W", "note": "As the cell repeats, its added W and Y atoms form endless rows of sites under 4.7 Å apart. Its own record lists a doubt.", "r²SCAN+rVV10": 47.6, "PBEsol": 54.5, "LDA": 43.7}], "agreement": {"margin": 1.3, "all methods": {"on_each_member's_sign": {"agree": 2, "disagree": 0}, "on_each_pair's_order": {"agree": 1, "disagree": 0}}, "PBEsol against r²SCAN+rVV10": {"on_each_member's_sign": {"agree": 2, "disagree": 0}, "on_each_pair's_order": {"agree": 1, "disagree": 0}, "mean_difference": 5.95, "mean_absolute_difference_as_percent_of_the_mean_size": 13.5, "mean_absolute_difference_in_changes_between_members_as_percent_of_their_mean_size": 26.0}, "LDA against r²SCAN+rVV10": {"on_each_member's_sign": {"agree": 2, "disagree": 0}, "on_each_pair's_order": {"agree": 1, "disagree": 0}, "mean_difference": -3.05, "mean_absolute_difference_as_percent_of_the_mean_size": 6.9, "mean_absolute_difference_in_changes_between_members_as_percent_of_their_mean_size": 23.3}}}, {"quantity": "the gap, in eV", "methods_and_checks": ["DFT in VASP at 0 K, in small ordered cells, from structures that the learned potential PET-MAD proposed. Each functional has its own relaxations, but for the hybrids and any G₀W₀, which are on the r²SCAN+rVV10 structures. Of the checks against measurements that bear on such cells, HSE06 passed 1 and missed none, as the members' records say. A doped cell is one arrangement in one shape of cell, either of which can decide the sign of a change."], "members": [{"member": "Mo", "note": "As the cell repeats, its added Mo and Y atoms form endless rows of sites under 4.7 Å apart. Its own record lists a doubt.", "r²SCAN+rVV10": 2.77, "PBEsol": 2.4, "LDA": 2.35, "HSE06": 3.9, "dielectric-dependent hybrid": 4.02}, {"member": "W", "note": "As the cell repeats, its added W and Y atoms form endless rows of sites under 4.7 Å apart. Its own record lists a doubt.", "r²SCAN+rVV10": 2.84, "PBEsol": 2.44, "LDA": 2.4, "HSE06": 4.05, "dielectric-dependent hybrid": 4.13}], "agreement": {"margin": 0.02, "all methods": {"on_each_member's_sign": {"agree": 2, "disagree": 0}, "on_each_pair's_order": {"agree": 1, "disagree": 0}}, "PBEsol against r²SCAN+rVV10": {"on_each_member's_sign": {"agree": 2, "disagree": 0}, "on_each_pair's_order": {"agree": 1, "disagree": 0}, "mean_difference": -0.385, "mean_absolute_difference_as_percent_of_the_mean_size": 13.7, "mean_absolute_difference_in_changes_between_members_as_percent_of_their_mean_size": 42.9}, "LDA against r²SCAN+rVV10": {"on_each_member's_sign": {"agree": 2, "disagree": 0}, "on_each_pair's_order": {"agree": 1, "disagree": 0}, "mean_difference": -0.43, "mean_absolute_difference_as_percent_of_the_mean_size": 15.3, "mean_absolute_difference_in_changes_between_members_as_percent_of_their_mean_size": 28.6}, "HSE06 against r²SCAN+rVV10": {"on_each_member's_sign": {"agree": 2, "disagree": 0}, "on_each_pair's_order": {"agree": 1, "disagree": 0}, "mean_difference": 1.17, "mean_absolute_difference_as_percent_of_the_mean_size": 41.7, "mean_absolute_difference_in_changes_between_members_as_percent_of_their_mean_size": 114.3}, "dielectric-dependent hybrid against r²SCAN+rVV10": {"on_each_member's_sign": {"agree": 2, "disagree": 0}, "on_each_pair's_order": {"agree": 1, "disagree": 0}, "mean_difference": 1.27, "mean_absolute_difference_as_percent_of_the_mean_size": 45.3, "mean_absolute_difference_in_changes_between_members_as_percent_of_their_mean_size": 57.1}}}]}